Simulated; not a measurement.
{"material": "amorphous Al₀.₈Sm₀.₂O₁.₅ on 4H-SiC", "family": "amorphous insulators on GaN and silicon carbide", "design": {"channel": "4H-SiC", "host": "Al", "guest": "Sm", "share": 0.2, "nitrogen": 0}, "what": "one cell of amorphous Al₀.₈Sm₀.₂O₁.₅", "formula": "Al37Sm9O69", "method": "Quenched from the melt with the learned potential PET-MAD, which also gave the vibrations, and relaxed with its cell in r²SCAN (our DFT code). The gap with vibrations is from one snapshot, so its difference from the gap at rest is noisy. A gap is at Γ. It passes over one filled level for every 20 anions, and up to as many empty ones that are spread over fewer than ten atoms. Our DFT code is version 0.2.0, and VASP is version 6.6.1, in our patched build r10. PET-MAD gives forces in two ways, as the gradient of its energy and by a quicker direct prediction, which needn't agree with it. This cell was quenched with the gradient, and the glasses in the method's own check against measurements with the direct forces. The optical permittivity is from r²SCAN in VASP.", "check_against_measurements": {"summary": "Barriers for holes were compared with 18 photoemission values from three groups, mostly of simple oxides on GaN. A change of insulator within one group's values was 0.63 eV off, against 1.03 eV for predicting no change, but among the metal oxides alone it was hardly better than predicting no change. Barriers for electrons failed the same check (1.6 eV off, no better than no change), and oxynitrides, the interface's own dipole and the other properties are unchecked.", "properties": {"barrier for holes": {"bar": "missed, with an error in a change of 0.63 eV, where 0.5 was allowed and predicting no change gives 1.03", "least_change_taken_as_resolved": "0.65 eV"}}, "failed": {"barrier for electrons": "an error in a change of 1.63 eV, against a bar of 0.50 and 1.60 for predicting no change"}}, "known_limit": "Against 12 measured cases on GaN and SiC, ten of this method's conduction edges were within about 0.8 eV, as often high as low. MgO's was about 3 eV too low, and that of an oxide of Al and Ti 1.5 eV too high. So a change in the barrier for electrons between insulators was no better than predicting none. Where our DFT code holds a lanthanide's 4f shell in the core, it uses pslibrary's PAW files with an added f projector. That projector was set by agreement with VASP, so a repeat in VASP isn't wholly independent.", "caveats": ["The learned potential treated Sm as Y. DFT has Sm with its 4f shell in the core, so the edges leave out any 4f levels.", "By our own rule, a cell is partly crystallised if its cations' strongest Bragg peak is over half a perfect crystal's. Glassy ones have 0.15 to 0.4 of it, and some lie between.", "The hybrid's gaps of these glasses can miss those of real films by about 2 eV either way. Silica's is 9.9 eV against a measured 8.9 (Afanas'ev and Stesmans, 2000), and MgO's barriers on GaN are 2.3 eV for holes and 0.1 for electrons, against a measured 1.2 and 2.8 (Supardan and colleagues, 2019)."], "quench_ps": 13.8, "partly_crystallised": false, "density_g_cm3": 3.992, "optical_permittivity_zz": 2.918, "gap_ev": {"r2scan": 4.428, "hse06": 5.464, "dielectric_dependent_pbe0": 7.099, "dielectric_dependent_pbe0_with_vibrations": 6.86}, "cations": {"Al": {"anions_around": 4.27, "median_bond_angstrom": 1.784}, "Sm": {"anions_around": 7.111, "median_bond_angstrom": 2.42}}, "largest_force_left_ev_angstrom": 0.027, "structure_from_learned_potential": {"lattice_angstrom": [[11.191, 0.0, 0.0], [0.0, 11.191, 0.0], [0.0, 0.0, 11.191]], "sites_fractional": [["Al", 0.0463, 0.9238, 0.785], ["O", 0.6962, 0.0436, 0.1767], ["O", 0.4149, 0.9598, 0.5656], ["O", 0.665, 0.3711, 0.6909], ["O", 0.4792, 0.4377, 0.4892], ["O", 0.5656, 0.8538, 0.0289], ["Al", 0.9037, 0.6829, 0.7157], ["Al", 0.2136, 0.7594, 0.4338], ["O", 0.222, 0.6434, 0.324], ["Al", 0.6835, 0.7568, 0.6098], ["O", 0.5335, 0.6314, 0.2981], ["O", 0.9781, 0.5388, 0.6821], ["Al", 0.0431, 0.6151, 0.9219], ["Sm", 0.7096, 0.6739, 0.9347], ["Sm", 0.2242, 0.0477, 0.5636], ["O", 0.4618, 0.0242, 0.8128], ["O", 0.5006, 0.2272, 0.2674], ["Sm", 0.8553, 0.1737, 0.193], ["O", 0.7378, 0.5751, 0.0951], ["O", 0.1872, 0.9204, 0.7118], ["Al", 0.0271, 0.9184, 0.3285], ["Al", 0.5218, 0.966, 0.6795], ["O", 0.8298, 0.8384, 0.0334], ["O", 0.5541, 0.8133, 0.694], ["Al", 0.5649, 0.4055, 0.8165], ["Al", 0.4447, 0.7526, 0.0029], ["O", 0.0346, 0.2581, 0.1298], ["O", 0.3581, 0.488, 0.2393], ["O", 0.975, 0.7706, 0.3546], ["O", 0.0394, 0.915, 0.1695], ["O", 0.9158, 0.009, 0.7576], ["O", 0.5134, 0.6674, 0.8915], ["O", 0.6733, 0.0214, 0.6675], ["O", 0.2896, 0.2106, 0.7429], ["Al", 0.6844, 0.1972, 0.668], ["Al", 0.76, 0.1407, 0.9442], ["O", 0.7105, 0.8067, 0.2219], ["O", 0.178, 0.6694, 0.8564], ["O", 0.0431, 0.6885, 0.0581], ["Al", 0.5198, 0.2407, 0.0454], ["Al", 0.3613, 0.4374, 0.0817], ["O", 0.7011, 0.4302, 0.4551], ["Al", 0.7116, 0.4144, 0.0644], ["O", 0.4517, 0.4906, 0.7435], ["O", 0.3256, 0.19, 0.4716], ["O", 0.1504, 0.3719, 0.293], ["Al", 0.1903, 0.757, 0.7137], ["Al", 0.6099, 0.4663, 0.5736], ["O", 0.9633, 0.4933, 0.204], ["O", 0.1584, 0.9089, 0.4219], ["Al", 0.4769, 0.889, 0.4403], ["Al", 0.4357, 0.1751, 0.7834], ["Al", 0.9268, 0.1532, 0.4677], ["Al", 0.4939, 0.6667, 0.7301], ["O", 0.1615, 0.6894, 0.5676], ["Al", 0.6588, 0.7179, 0.3348], ["O", 0.7851, 0.6284, 0.3513], ["O", 0.5172, 0.3974, 0.0923], ["Al", 0.3781, 0.1419, 0.3308], ["Al", 0.0065, 0.424, 0.336], ["Al", 0.9349, 0.1619, 0.705], ["O", 0.8545, 0.3628, 0.0109], ["Al", 0.1812, 0.2504, 0.1874], ["O", 0.6186, 0.6117, 0.6374], ["O", 0.4622, 0.0993, 0.0503], ["O", 0.022, 0.7789, 0.7374], ["O", 0.8861, 0.0845, 0.0249], ["O", 0.7254, 0.1716, 0.3703], ["O", 0.9451, 0.0523, 0.3495], ["O", 0.3501, 0.8715, 0.9615], ["O", 0.4915, 0.281, 0.886], ["O", 0.0686, 0.9261, 0.9379], ["O", 0.618, 0.8084, 0.4638], ["O", 0.9239, 0.2944, 0.3785], ["O", 0.3704, 0.7852, 0.389], ["O", 0.7835, 0.2048, 0.8017], ["Al", 0.7669, 0.3225, 0.3763], ["O", 0.2075, 0.4612, 0.72], ["Sm", 0.1856, 0.8167, 0.0589], ["Al", 0.9863, 0.4011, 0.08], ["Sm", 0.3464, 0.346, 0.5919], ["O", 0.0556, 0.4595, 0.9504], ["O", 0.4887, 0.015, 0.3434], ["Sm", 0.8809, 0.6859, 0.1804], ["Sm", 0.5489, 0.4314, 0.3013], ["O", 0.5235, 0.1984, 0.6567], ["O", 0.8257, 0.1978, 0.5848], ["O", 0.696, 0.0009, 0.9121], ["O", 0.3579, 0.7051, 0.1225], ["O", 0.2483, 0.128, 0.249], ["O", 0.0386, 0.1279, 0.578], ["O", 0.7319, 0.3593, 0.2258], ["O", 0.7707, 0.793, 0.7585], ["Al", 0.3008, 0.5601, 0.8062], ["Al", 0.9513, 0.9428, 0.039], ["O", 0.3404, 0.6896, 0.7157], ["O", 0.8356, 0.7093, 0.5719], ["Sm", 0.1838, 0.3268, 0.8704], ["O", 0.3159, 0.4913, 0.9448], ["Al", 0.6069, 0.107, 0.2884], ["O", 0.6773, 0.2384, 0.0354], ["Al", 0.2392, 0.4879, 0.3454], ["Al", 0.9063, 0.6588, 0.4427], ["Al", 0.1108, 0.5308, 0.5899], ["Al", 0.6973, 0.9058, 0.1026], ["O", 0.2699, 0.3089, 0.0709], ["O", 0.0052, 0.5322, 0.45], ["O", 0.6772, 0.467, 0.9046], ["O", 0.0118, 0.2692, 0.7891], ["Al", 0.3812, 0.6668, 0.2724], ["Sm", 0.8703, 0.4091, 0.8168], ["O", 0.2217, 0.4594, 0.4959], ["Al", 0.7644, 0.9512, 0.7784], ["Al", 0.471, 0.976, 0.9631], ["O", 0.8885, 0.6166, 0.8672]]}, "structure_after_r2scan": {"lattice_angstrom": [[11.317, 0.125, -0.066], [0.125, 11.155, -0.042], [-0.066, -0.042, 11.389]], "sites_fractional": [["Al", 0.045, 0.9215, 0.7884], ["O", 0.6902, 0.046, 0.1799], ["O", 0.4197, 0.9576, 0.5679], ["O", 0.6619, 0.3695, 0.6891], ["O", 0.4843, 0.4448, 0.492], ["O", 0.5637, 0.8615, 0.0289], ["Al", 0.9077, 0.6829, 0.7131], ["Al", 0.2158, 0.7607, 0.436], ["O", 0.2208, 0.6505, 0.321], ["Al", 0.6833, 0.7518, 0.6135], ["O", 0.5313, 0.6349, 0.2988], ["O", 0.9846, 0.5399, 0.6775], ["Al", 0.0459, 0.6137, 0.9223], ["Sm", 0.7093, 0.6816, 0.9327], ["Sm", 0.2236, 0.0501, 0.5712], ["O", 0.4657, 0.0229, 0.8108], ["O", 0.4992, 0.2256, 0.2837], ["Sm", 0.8575, 0.1722, 0.1929], ["O", 0.7391, 0.5729, 0.0923], ["O", 0.1859, 0.9201, 0.7218], ["Al", 0.0205, 0.916, 0.3332], ["Al", 0.5265, 0.9641, 0.6798], ["O", 0.8211, 0.8398, 0.0418], ["O", 0.557, 0.8106, 0.6986], ["Al", 0.5668, 0.4087, 0.8133], ["Al", 0.4444, 0.7588, 0.0057], ["O", 0.0395, 0.2544, 0.1306], ["O", 0.3536, 0.4934, 0.2364], ["O", 0.9653, 0.7722, 0.3613], ["O", 0.025, 0.9142, 0.1743], ["O", 0.9168, 0.008, 0.7541], ["O", 0.51, 0.6729, 0.8944], ["O", 0.675, 0.0187, 0.6627], ["O", 0.293, 0.2022, 0.7354], ["Al", 0.6847, 0.1953, 0.6661], ["Al", 0.7616, 0.139, 0.938], ["O", 0.7017, 0.8063, 0.2282], ["O", 0.1745, 0.6652, 0.8519], ["O", 0.047, 0.6859, 0.0574], ["Al", 0.5243, 0.2445, 0.0282], ["Al", 0.3571, 0.438, 0.0814], ["O", 0.7048, 0.4305, 0.4564], ["Al", 0.7179, 0.4132, 0.0609], ["O", 0.4518, 0.4964, 0.7482], ["O", 0.3232, 0.1879, 0.4697], ["O", 0.1527, 0.3711, 0.2947], ["Al", 0.1889, 0.7563, 0.7149], ["Al", 0.615, 0.4671, 0.5727], ["O", 0.9652, 0.4865, 0.2033], ["O", 0.1542, 0.9072, 0.4202], ["Al", 0.478, 0.8865, 0.4436], ["Al", 0.4395, 0.1732, 0.777], ["Al", 0.9221, 0.1545, 0.4694], ["Al", 0.4922, 0.6674, 0.7343], ["O", 0.1656, 0.692, 0.5672], ["Al", 0.6567, 0.7156, 0.3383], ["O", 0.7833, 0.6249, 0.3519], ["O", 0.5094, 0.3916, 0.0909], ["Al", 0.3793, 0.1387, 0.3341], ["Al", 0.0083, 0.4211, 0.336], ["Al", 0.9329, 0.1595, 0.7026], ["O", 0.8588, 0.3597, 0.0113], ["Al", 0.1846, 0.2505, 0.188], ["O", 0.6204, 0.6086, 0.6459], ["O", 0.4591, 0.1094, 0.0399], ["O", 0.0227, 0.7803, 0.7307], ["O", 0.8839, 0.0829, 0.0215], ["O", 0.7275, 0.175, 0.3725], ["O", 0.9416, 0.0517, 0.3548], ["O", 0.3481, 0.878, 0.9647], ["O", 0.4928, 0.2836, 0.8751], ["O", 0.058, 0.9192, 0.9404], ["O", 0.6164, 0.8017, 0.469], ["O", 0.925, 0.2957, 0.3812], ["O", 0.3695, 0.7864, 0.3922], ["O", 0.7844, 0.2032, 0.7981], ["Al", 0.7697, 0.3254, 0.3733], ["O", 0.2122, 0.4611, 0.7166], ["Sm", 0.1851, 0.8212, 0.07], ["Al", 0.99, 0.3967, 0.0786], ["Sm", 0.3503, 0.3488, 0.5893], ["O", 0.0535, 0.4572, 0.9505], ["O", 0.493, 0.0111, 0.348], ["Sm", 0.8823, 0.6845, 0.1829], ["Sm", 0.5482, 0.4294, 0.3005], ["O", 0.5259, 0.1943, 0.6541], ["O", 0.8235, 0.1975, 0.5857], ["O", 0.7003, 0.0016, 0.9012], ["O", 0.3636, 0.7126, 0.1258], ["O", 0.2556, 0.1266, 0.2449], ["O", 0.0339, 0.1294, 0.5777], ["O", 0.734, 0.3577, 0.2231], ["O", 0.7761, 0.7938, 0.7536], ["Al", 0.3011, 0.5603, 0.8069], ["Al", 0.943, 0.9386, 0.0398], ["O", 0.3391, 0.6926, 0.7211], ["O", 0.832, 0.7001, 0.5729], ["Sm", 0.1884, 0.3208, 0.8702], ["O", 0.315, 0.4923, 0.9447], ["Al", 0.608, 0.1076, 0.297], ["O", 0.6792, 0.2404, 0.0267], ["Al", 0.236, 0.493, 0.3407], ["Al", 0.9021, 0.6569, 0.4439], ["Al", 0.114, 0.5342, 0.586], ["Al", 0.6897, 0.9051, 0.1135], ["O", 0.2641, 0.314, 0.0731], ["O", 0.0067, 0.533, 0.4465], ["O", 0.677, 0.465, 0.9046], ["O", 0.0132, 0.2626, 0.7871], ["Al", 0.3805, 0.6701, 0.273], ["Sm", 0.8722, 0.409, 0.8134], ["O", 0.2241, 0.4671, 0.4899], ["Al", 0.7681, 0.9519, 0.772], ["Al", 0.466, 0.9805, 0.9605], ["O", 0.8943, 0.6202, 0.8634]]}, "run_times": ["r²SCAN and HSE06 on the channel's crystal in our DFT code (8 atoms): 8 s on 16 vCPUs (Intel Xeon).", "melt and quench of the insulator on the channel with PET-MAD, 10 runs (290 atoms): 529 to 1,495 s each on 16 vCPUs (AMD EPYC, Intel Xeon).", "r²SCAN relaxation of the stack in our DFT code, 10 runs (386 atoms): 174 to 609 s each on 16 vCPUs (Intel Xeon).", "melt, quench and vibrations of the glass with PET-MAD, on its energy's gradient, 6 runs (115 atoms): 4,555 to 4,854 s each on 4 vCPUs (AMD EPYC).", "r²SCAN relaxation of the glass in our DFT code, 6 runs (115 atoms): 81 to 290 s each on 16 vCPUs (AMD EPYC, Intel Xeon).", "levels of the glass in our DFT code, once with HSE06 and twice with dielectric-dependent PBE0, 6 runs (115 atoms): 168 to 233 s each on 16 vCPUs (AMD EPYC)."]}